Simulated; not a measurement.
{"film": "amorphous InGaZnO₄", "defect": "an oxygen vacancy", "series": "Oxygen vacancies in amorphous InGaZnO₄, from site to site", "method": "Plane-wave PAW DFT in our DFT code, at the one k-point (¼, ¼, ¼) and at the film's own fixed lattice. r²SCAN found the structures, with the middle of a smooth cutoff at 330 eV in the searches and then at 540 eV. HSE06, DD-PBE0 and HISS are single points at those structures, at 510 eV. DD-PBE0 has 1/ε∞ = 0.276 of exact exchange, by the film's calculated ε∞, and HISS is a double range-separated hybrid. An even number of electrons was relaxed without spin, and then tested for a lower magnetic state in r²SCAN, but in the hybrids only at saddles with a narrow gap. \"HSE06, relaxed\" is no single point, but has each structure converged again in HSE06. At each charge DFT relaxed starting structures about the site, and for a full shell that stayed there a learned potential proposed more. The lowest form at the site was taken, which needn't be the lowest in the cell. Where hops were searched, it then settled, step by step, into any lower minimum that it reaches with its electrons kept, either over less than 0.2 eV or, if that minimum is no hop away, by a way no higher than its lowest hop. Values are for the settled form unless they say otherwise. A vacancy lies at that O site of the perfect film which is left over when all O are matched to those by the least movement, so it can move while trapped electrons stay on some of the same metals. An ionised one often settles at another site, and its main level then includes that move. Annealing, which wasn't done, would let an ionised one find lower sites and the glass close up further about it, and so raise its levels. A formation energy has the Fermi level at the conduction edge, counts O from ½O₂ and H from ½H₂ at rest, and has Kumagai and Oba's correction for a charge's images. A level (q/q′) is the Fermi level at which those charges tie. Levels are counted from the same method's conduction edge in the perfect cell, with its atoms at rest, so a negative one is in the gap and a positive one in the band. That edge is at Γ, from a 2×2×2 mesh. Electrons that spread over more than a quarter of the atoms are the band's, and give no value. Atoms' shares and charges, lengths and harmonic wavenumbers are r²SCAN's. A free energy adds the ideal gas and three modes for each atom that comes or goes, and no other change in the film's vibrations or edges. To see whether the glass itself had relaxed, each full shell's form was undone, with any missing O put back in the best of up to 25 holes. A form one hop away wasn't, and may include such a gain. It's the end of one of the lowest few hops, and others may end lower. In, Ga and Zn count as bonded to O within 2.65, 2.35 and 2.5 Å, and to H within 2.45, 2.2 and 2.25. A bond to O is broken or made if it passes that by 0.15 Å on both sides. Coordinates are in Å from the O, the vacant site, the H or the middle of two H.", "film's_making": "The film is modelled by 8 cubic, periodic and stoichiometric cells of 168 atoms, with no surface and no hydrogen of their own. A learned potential cooled each from a melt, at 10 K/ps from 1,900 to 700 K, at no pressure. r²SCAN relaxed the cells to zero pressure, though a cube keeps a shear stress of about 1 GPa, and aged them: it put a vacancy (neutral, and +2) or a proton at each O, or a hydride beside each metal atom, relaxed, undid that and relaxed again, and kept any form that was over 0.04 eV lower with no O–O or metal–metal bond. A wider search can still find lower ones. A sputtered or ALD film isn't made so, and its structure may differ.", "known_errors": "At 34 sites r²SCAN's search was repeated with twice the effort and another seed. Of their 60 forms, 49 kept their energy within 0.05 eV. Seven came out lower, by up to 0.4 eV (about 30% of r²SCAN's gap), and four higher, by up to 0.75. Forms in five compositions were relaxed again in cells eight times as large, in r²SCAN at the lower cutoff and with no new search. Some bare vacancies then gave their electrons to the band, and fell by 0.4 to 1.5 eV (30% of r²SCAN's gap or more), so the small cell can hold forms that a film wouldn't. They were all three neutral ones whose filled level lay within 0.3 eV of the conduction edge, three of 13 from there to 0.7, and seven of nine at +1 within 0.6, but none of 13 deeper forms. With electrons kept at the defect, 39 levels moved by 0.05 eV (root mean square; 4% of that gap), and 81 formation energies by 0.06, but 20 others, in which more than five atoms move over 0.5 Å, by 0.18 (15%). At the same structures, 16 r²SCAN levels differed in VASP by 0.04 eV, and 40 formation energies by 0.07 (root mean squares; 3 and 5% of the gap). From each method's conduction edge, 29 levels lay on average 0.57 eV higher in r²SCAN than in the RPA with G₀W₀'s edge, and 0.40 higher in HSE06 (19 and 14% of G₀W₀'s gap). DD-PBE0's and HISS's differed from the RPA's by 2 and 5% of it (root mean squares), though their gaps are 17% wider. Where the ionised vacancy barely stays at its site, how far it settles depends on the search. ", "lab_check": "We found no measured thermodynamic level or formation energy of this defect in an amorphous film, so those and their trends with composition are unchecked. In crystalline ZnO, each method makes the vacancy deep, with no stable +1 charge, as is observed. Its filled level's depth there was 32% (1.0 eV) less than its absorption peak's energy in HSE06, which misses our bar of 0.8 eV, and 9 to 11% less in DD-PBE0 and HISS. With no bar set, 53 neutral vacancies' filled levels in amorphous InGaZnO₄ were compared with the mean optical depths of states in two sorts of transistor, which were put down to vacancies only by comparison with DFT. On average HSE06's were 17 and 31% too shallow, DD-PBE0's 36 and 13% too deep, and HISS's within 15%. HSE06's gap of amorphous InGaZnO₄ is 21% under measured ones, and DD-PBE0's and HISS's are 8 to 9% over.", "cell": {"atoms": "In24 Ga24 Zn24 O96", "side_Å": 12.85, "film's_density_g/cm³": 5.84}, "site": "cell 7, site 105 (In2GaZn), an O that was chosen at random, apart from its cell's others, but its defect then led to a lower form of the cell, in which it needn't be a typical one", "that_O_in_the_perfect_film": {"its_metals_(and_how_many_O_each_has)": "Ga at 2.07 Å (5 O), In at 2.09 Å (5 O), In at 2.13 Å (6 O), Zn at 2.27 Å (5 O)", "Bader_charge_e": -1.3, "electron's_potential_energy_over_the_mean_at_O_eV": 0.31, "atoms_within_3.5_Å_xyz": "O 0.00 0.00 0.00; Ga -0.96 -0.32 -1.81; In 0.55 1.69 1.10; In -1.55 -1.05 1.02; Zn 2.00 -0.54 -0.91; O -2.48 0.04 -0.70; O 0.75 -1.19 -2.21; O 1.12 2.67 -0.69; O -1.46 -2.54 -0.66; O 2.89 0.78 0.22; O 1.24 0.44 2.72; O 2.18 -2.19 0.27; O -0.10 -2.27 2.12; O -0.74 1.37 -2.74; In 0.50 -3.01 -0.79; Zn -2.50 2.03 -0.36; O -1.29 2.92 1.00"}, "cell's_gap_eV": {"r²SCAN": 1.29, "HSE06": 2.41, "DD-PBE0": 3.36, "HISS": 3.32, "HSE06, relaxed": 2.49}, "calculated_static_permittivity_in_the_correction": 13.1, "charges": [{"charge": "+2", "starting_structures": "22, of which 22 went to another place or bonding", "has_settled_at_another_O_site": {"its_metals_(and_how_many_O_each_has)": "Ga at 1.92 Å (5 O), Zn at 1.98 Å (5 O), Zn at 2.02 Å (4 O), In at 2.24 Å (6 O)", "Bader_charge_e": -1.29, "electron's_potential_energy_over_the_mean_at_O_eV": 0.17}, "from_the_chosen_site_Å": 2.58, "film's_change": {"furthest_move": "O by 1.59 Å", "move_over_0.5_Å": "1 O", "bonds_broken": "1 Zn–O", "bonds_made": "1 In–O"}, "atoms_within_3.5_Å_xyz": "O 1.39 0.48 0.59; Ga 1.57 -0.41 -1.13; Zn 0.11 2.08 0.34; Zn -2.12 -0.52 0.23; O -1.65 1.33 0.78; O 1.07 -2.17 0.10; In 0.92 -1.05 1.98; O -1.62 -2.24 -0.66; O 1.61 1.29 -2.09; O 0.83 -1.50 -2.52; O -0.41 2.98 -1.22; O -0.37 0.01 3.26", "formation_energy_eV": {"r²SCAN": 2.27, "HSE06": 2.45, "DD-PBE0": 3.3, "HISS": 3.48, "HSE06, relaxed": 2.52}, "of_which_the_images'_correction_in_r²SCAN_eV": 0.42, "formation_energy_at_the_chosen_site,_before_it_settles_eV": {"r²SCAN": 3.35, "HSE06": 3.49, "DD-PBE0": 4.31, "HISS": 4.43, "HSE06, relaxed": 3.51}}, {"charge": "+1", "starting_structures": "4, of which 1 gave electrons to the conduction band", "trapped_electrons": {"of_the_highest_filled_level": "In with 4 O has 19% (and gains 0.36 e), In with 4 O has 14% (and gains 0.29 e)", "closest_of_those_metals": "In–In at 3.14 Å, against 3.45 in the perfect film"}, "film's_change": {"furthest_move": "O by 0.70 Å", "move_over_0.5_Å": "2 O", "bonds_broken": "1 In–O", "bonds_made": "1 In–O and 2 Ga–O"}, "trapped_electrons'_Kohn–Sham_level_eV": {"r²SCAN": -0.62, "HSE06": -1.19, "DD-PBE0": -2.05, "HISS": -1.75, "HSE06, relaxed": -1.16}, "formation_energy_eV": {"r²SCAN": 2.88, "HSE06": 2.84, "DD-PBE0": 3.3, "HISS": 3.52, "HSE06, relaxed": 2.87}, "of_which_the_images'_correction_in_r²SCAN_eV": 0.13}, {"charge": "0", "starting_structures": "39, of which 9 gave electrons to the conduction band", "trapped_electrons": {"of_the_highest_filled_level": "In with 4 O has 18% (and gains 0.57 e), In with 4 O has 16% (and gains 0.52 e)", "closest_of_those_metals": "In–In at 2.84 Å, against 3.45 in the perfect film"}, "film's_change": {"furthest_move": "O by 0.78 Å", "move_over_0.5_Å": "2 O and 1 In", "bonds_broken": "1 In–O", "bonds_made": "1 In–O and 1 Ga–O"}, "atoms_within_3.5_Å_xyz": "In -1.41 -0.60 1.33; In 0.37 1.62 1.26; O -2.23 0.01 -0.64; O 0.58 -1.09 -1.97; Ga -1.09 -0.29 -2.07; Zn 2.15 -0.63 -0.92; O 1.12 2.09 -0.74; O 0.02 -2.13 1.99; O 3.07 0.60 0.29; O 2.11 -2.34 0.07; In 0.30 -3.04 -0.87; O 1.50 0.42 2.81; Zn -2.45 2.08 -0.37; O -0.83 1.42 -2.81", "trapped_electrons'_Kohn–Sham_level_eV": {"r²SCAN": -0.54, "HSE06": -1.14, "DD-PBE0": -1.98, "HISS": -1.64, "HSE06, relaxed": -1.22}, "formation_energy_eV": {"r²SCAN": 2.6, "HSE06": 2.29, "DD-PBE0": 2.34, "HISS": 2.61, "HSE06, relaxed": 2.28}}], "level_(+2/0)_from_the_conduction_edge_eV": {"r²SCAN": 0.16, "HSE06": -0.08, "DD-PBE0": -0.48, "HISS": -0.44, "HSE06, relaxed": -0.12}, "stable_charge_at_the_conduction_edge,_before_any_hop": {"r²SCAN": "+2", "HSE06": "0", "DD-PBE0": "0", "HISS": "0", "HSE06, relaxed": "0"}, "those_methods_agree_on_it": false, "levels_with_every_charge_at_the_chosen_site_eV": {"(+2/0)": {"r²SCAN": -0.38, "HSE06": -0.6, "DD-PBE0": -0.99, "HISS": -0.91, "HSE06, relaxed": -0.61}, "(+2/+1)": {"r²SCAN": -0.47, "HSE06": -0.65, "DD-PBE0": -1.01, "HISS": -0.91, "HSE06, relaxed": -0.64}, "(+1/0)": {"r²SCAN": -0.28, "HSE06": -0.56, "DD-PBE0": -0.96, "HISS": -0.92, "HSE06, relaxed": -0.59}}, "correlation_energy_U_there,_the_second_electron's_level_less_the_first's_eV": {"r²SCAN": 0.19, "HSE06": 0.09, "DD-PBE0": 0.05, "HISS": -0.01, "HSE06, relaxed": 0.06}, "notes": ["Adding this defect and undoing it lowered the cell by 0.44 eV in r²SCAN, so the search began again from the lower cell, in which the chosen O may have moved, and all values are counted from that.", "At charge +1, the program warns of unconfirmed_state in HSE06, DD-PBE0, HISS and relaxed HSE06."], "note_on_the_runs": "A run of rough relaxations has up to four, with the time of all and the steps of the longest.", "run_times": ["rough r²SCAN relaxations of a search, in our DFT code, 94 runs (167 to 168 atoms): 38 to 698 s each on 8 vCPUs (AMD EPYC, Intel Xeon).", "relaxations with a learned potential, and not DFT, 4 runs (167 atoms): 6 to 10 s each on one shared H100.", "r²SCAN relaxation and single point, in our DFT code, 6 runs (167 to 168 atoms): 155 to 580 s each on 8 vCPUs (AMD EPYC).", "single points in HSE06, DD-PBE0, HISS, with the search for lower states, in our DFT code, 5 runs (167 to 168 atoms): 39 to 182 s each on one H200.", "HSE06 relaxation and single point, in our DFT code, 5 runs (167 to 168 atoms): 21 to 64 s each on one H200.", "rough r²SCAN relaxations of a search, in our DFT code, 2 runs (167 atoms): 745 to 808 s each on 4 vCPUs (Intel Xeon).", "the molecule O₂ in each method, in our DFT code (2 atoms): 231 s on 8 vCPUs (AMD EPYC).", "r²SCAN force constants by finite differences, in our DFT code (168 atoms): 249 s on 8 vCPUs (AMD EPYC).", "single points in r²SCAN, HSE06, DD-PBE0, HISS, with the search for lower states, in our DFT code (168 atoms): 126 s on one H200.", "single points in HSE06, with the search for lower states, in our DFT code (168 atoms): 36 s on one H200.", "r²SCAN relaxation and single point, in our DFT code (168 atoms): 13 s on one H200."]}